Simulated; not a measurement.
{"formula": "YMg11Cu", "space_group": "C2/m", "property": "orbital make-up of the electronic states", "method": {"name": "r²SCAN, with Löwdin's projections of the states", "program": "our DFT code", "known_error": "In our tests on 61 crystals, our DFT code and VASP agreed within 0.05 eV on a centre and 1 point on a share nine times in ten, but another choice of orbitals often changes a share by 10 to 60% of itself, and typically moves a centre by 0.1 eV, or by 0.3 for an early metal's d and 0.7 for a metal's p."}, "notes": ["Our DFT code projects the states on free atoms' orbitals, made orthogonal by Löwdin's method, and our own script averages over energy, so counts and shares are approximate.", "A shell's centre is the mean energy of the middle 80% of its filled states, over all its element's atoms, and its marks are the means around their 10% and 90% points. Its count includes its share of the bonds, so a formally empty shell has one too.", "Energies are from the Fermi level, and states are counted down to −12 eV, or −17 for Y 4d. A shell may have gaps between its marks, so its centre is a mean and needn't be a level. Weight in a distant band can pull a mark far out, and the centre too.", "Densities of states are of both spins, and are converged to about 5%, except beside narrow peaks and in dips. Those at the Fermi level are averaged over about 0.1 eV, so beside a steep edge they take in its tail.", "The d shell of Y is wide enough to take in part of the neighbours' states, so its weight in the filled states and at the Fermi level can be too high."], "caution": "Some of these results are doubtful; see the notes after them.", "structure": {"cell": {"a": 5.689, "b": 14.298, "c": 7.573, "beta": 110.75}, "sites": [["Y", "2a", 0, 0, 0], ["Mg", "2c", 0, 0, 0.5], ["Mg", "4e", 0.25, 0.25, 0], ["Mg", "8j", 0.0961, 0.3976, 0.2185], ["Mg", "8j", 0.1845, 0.1701, 0.3579], ["Cu", "2d", 0, 0.5, 0.5]], "relaxed_in": "r²SCAN", "starting_structure": "a calculated one from the Alexandria database"}, "values": {"filled_shells": {"Y 4d": {"electrons_per_atom": 2.8, "centre_eV": -1.13, "lower_mark_eV": -3.4, "upper_mark_eV": -0.2}, "Cu 3d": {"electrons_per_atom": 9.9, "centre_eV": -2.98, "lower_mark_eV": -3.3, "upper_mark_eV": -2.5}}, "states_at_the_fermi_level_per_eV_per_atom": 0.36, "mean_states_per_eV_per_atom_in_ranges_from_the_fermi_level": {"−1.5 to 0 eV": 0.47, "−0.3 to 0 eV": 0.49, "0 to 0.3 eV": 0.35, "0 to 1.5 eV": 0.39}, "shares_at_the_fermi_level_percent": {"Y 4d": 29, "Cu 3d": 1, "the rest": 70}, "states_at_the_fermi_level_per_eV_per_atom_of_its_element": {"Y 4d": 1.35, "Cu 3d": 0.048}}, "ground_state": {"method": "r²SCAN", "program": "our DFT code", "energy_above_hull_meV_per_atom": 22, "magnetic_order": "none"}, "notes_on_the_results": {"notes": ["Within 1.5 eV of the Fermi level the density of states, per eV and atom and averaged over about 0.1 eV, is highest (0.65) at the upper end of that range. Within 1.5 eV of the Fermi level it is lowest (0.31) at +0.90 eV.", "The rest of the states lies in shells that aren't named, such as most elements' outer s, or in no orbital, as between the atoms. At the Fermi level it is so large that the named shells are a poor description. Most metals' empty p shells aren't projected on, so their neighbours' counts and shares take in part of that weight."]}, "run_times": {"this_property": ["Our DFT code, r²SCAN single point with density of states (13 atoms, 245 k-points, 1,690-point k-mesh for the density of states): 52 s on 16 vCPUs (AMD EPYC)."]}}